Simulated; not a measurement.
{"formula": "Sc3RuAl2", "space_group": "P4/mmm", "property": "electric field gradients and quadrupole couplings", "method": {"name": "r²SCAN", "program": "dft", "known_error": "In our tests on 74 crystals, 83 quadrupole couplings of various elements lay typically 10% from the measured ones, and within 25% four times in five, though small ones can be far off."}, "notes": ["The gradients are for atoms at rest. Vzz is the tensor's principal value of largest size. A coupling is the size of eQVzz/h, for the isotope's tabulated quadrupole moment Q (Stone, IAEA, INDC(NDS)-0833, 2021). A site's number counts its element's sites in the structure's order."], "caution": "Some of these results are doubtful; see the notes after them.", "values": {"sites": {"Sc1": {"Vzz_1e21_V_per_m2": -0.01}, "Sc2": {"Vzz_1e21_V_per_m2": 1.12, "asymmetry": 0.0, "isotope": "45Sc", "quadrupole_coupling_size_MHz": 5.96, "highest_NQR_line_MHz": 1.28}, "Ru": {"Vzz_1e21_V_per_m2": 1.8, "asymmetry": 0.0, "isotope": "101Ru", "quadrupole_coupling_size_MHz": 20.0, "highest_NQR_line_MHz": 6.0}, "Al": {"Vzz_1e21_V_per_m2": -0.42, "asymmetry": 0.0, "Vzz_axis": "along c (towards a neighbouring Ru)", "isotope": "27Al", "quadrupole_coupling_size_MHz": 1.47, "highest_NQR_line_MHz": 0.442}}}, "structure": {"cell": {"a": 3.31, "c": 10.011}, "sites": [["Sc", "1a", 0, 0, 0], ["Sc", "2g", 0, 0, 0.3513], ["Ru", "1d", 0.5, 0.5, 0.5], ["Al", "2h", 0.5, 0.5, 0.1766]], "relaxed_in": "r²SCAN", "starting_structure": "a calculated one from the Alexandria database"}, "ground_state": {"method": "r²SCAN", "program": "dft", "energy_above_hull_meV_per_atom": 0, "magnetic_order": "none"}, "notes_on_the_results": {"notes": ["By Löwdin's projections, Al's p orbital along the axis of Vzz holds 0.90 electrons, and the two across it 0.84 each on average. These counts move charge from anions to cations, so they compare only between sites with like neighbours, and to about 0.03 electron. In our tests an imbalance of under 0.2 electron followed the gradient poorly.", "At Sc1, Sc2 and Ru, a coarser mesh of k-points may change the gradient by up to a quarter, or by 0.04 × 10²¹ V/m² where it is small.", "At Sc1 the asymmetry comes out as 0.00, and 45Sc's coupling and highest NQR line as 0.049 and 0.01 MHz. Only Vzz is given as a value, and it shows only that the gradient is near zero, since in a metal so small a one may be mostly the k-mesh's noise."]}, "run_times": {"this_property": ["r²SCAN single point with electric field gradients (6 atoms, 3,528 k-points): 8 s on 16 vCPUs (AMD EPYC).", "r²SCAN single point with electric field gradients (6 atoms, 1,800 k-points): 20 s on 4 vCPUs (Intel Xeon).", "r²SCAN single point (6 atoms, 768 k-points): 13 s on 4 vCPUs (AMD EPYC).", "Together these used 4.3 vCPU-minutes."]}}